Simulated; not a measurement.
{"fragment": "CpH", "formula": "C5H6", "abbreviations": {"CpH": "cyclopentadiene, C5H6"}, "face": "PtSi(011)", "about": "Part of a network of reactions for the thermal atomic layer deposition of PtSi on itself. The slab was cut from the crystal at rev-vdW-DF2's lattice (a = 5.657, b = 3.626, c = 5.967 Å), and is 8.2 Å thick, with its lowest 50% of atoms held and Si outermost. In rev-vdW-DF2 it had the lowest surface energy of 37 endings of 9 low-index faces that aren't polar, each in its smallest cell, at chemical potentials midway between those of the film's equilibria with its two neighbouring solids. In rev-vdW-DF2's tests of this slab with Cl, CO and an adatom, a finer k-mesh than the energies' moved an energy of adsorption by up to 0.02 eV (1.4%), and more held layers by 0.11 eV (9.7%), where the percentages are of those energies' mean size.", "method": "Plane-wave PAW DFT. rev-vdW-DF2 made the structures and vibrations, from starts that learned potentials proposed, and r²SCAN+rVV10, optB88-vdW and RPBE are single points on those structures. optB88-vdW is close kin to rev-vdW-DF2, so their agreement shows little, and RPBE has no dispersion, so it binds large fragments too weakly. A star marks what is adsorbed. Each fragment is alone in its cell on a clean face, where a film that grows is crowded and rough. Energies are electronic, with no zero-point energy unless they say so. The slab is Pt48Si48, with its lowest 48 atoms held, in a cell of 1.58 nm² by 25 Å, with a dipole correction. Its k-mesh is 2×2 shifted for structures and 2×2 shifted for energies, which are extrapolated from a Gaussian smearing of 0.2 eV. Each energy had a search for lower electronic states. rev-vdW-DF2's also tested for a magnet, and the other methods have spin only where it found one. Free molecules and solids were relaxed in rev-vdW-DF2 too, in cells and meshes of their own, and each method has one cutoff for them and the slab. Atoms count as bonded within 1.22 times the sum of their covalent radii plus 0.1 Å, and hollows of different stacking aren't told apart. Wavenumbers are with the slab held still, so by the reduced mass the stretch of a bond to one of its atoms is too low, by up to about half where that atom is much the lighter.", "search": "The learned potential PET-MAD relaxed 112 starts, which were made by docking it at random sites. It then tried 96 changes to the lowest. Another learned potential relaxed 144 more starts. DFT relaxed 2 of the proposed structures.", "known_errors": ["Against 9 binding energies of H, O and small molecules on Ru, Rh and Ir, derived from measurements, the mean absolute error was 0.33 eV (29% of the mean size) in rev-vdW-DF2, 0.49 (43%) in r²SCAN+rVV10, 0.33 (29%) in optB88-vdW and 0.29 (25%) in RPBE. In rev-vdW-DF2, all of them were too strong. RPBE's error is mostly that of NH₃ and two alkanes, which it binds too weakly or not at all. In rev-vdW-DF2, 7 differences between them of over 0.2 eV (0.61 on average) were 25% off, and 100% had the right sign. So rev-vdW-DF2 missed our pass mark (0.2 eV and 25%, with differences under 50% off and 85% right in sign). Trends between faces are barely tested. No measured case had a halogen, a precursor or a large ligand, or was on Mo or a compound.", "A random 75 early fragments were searched again, about three times as hard and from another seed. In rev-vdW-DF2 that found a state over 0.1 eV lower (3% of a mean formation energy) in 6 of them, by at most 0.8 eV. The larger ones among them had had about 50 to 65 starts on PET-MAD, where later ones have 112."], "adsorption_energy_eV": {"reaction": "CpH(g) → CpH*", "rev-vdW-DF2": -2.18, "r²SCAN+rVV10": -2.59, "optB88-vdW": -2.17, "RPBE": -1.18, "range": "1.41 eV, 69% of their mean size (0.42 eV without RPBE)", "signs": "agree"}, "formation_energy_eV": {"reaction": "5 CH4(g) → CpH* + 7 H2(g)", "rev-vdW-DF2": 3.82, "r²SCAN+rVV10": 4.18, "optB88-vdW": 3.8, "RPBE": 5.32, "range": "1.52 eV, 36% of their mean size (0.38 eV without RPBE)", "signs": "agree"}, "desorption": {"about": "Whole, by detailed balance with an ideal gas, assuming that every collision sticks with no barrier, on 15 sites a nm². It may react sooner. The adsorbate's atoms vibrate harmonically on a rigid slab, with imaginary modes and those under 50 cm⁻¹ raised to that, which understates the entropy of what is loosely bound.", "°C": [200, 300, 400], "rev-vdW-DF2_zero_point_change_on_adsorbing_eV": 0.07, "free_energy_of_adsorption_at_10_Pa_eV": {"rev-vdW-DF2": [-0.76, -0.48, -0.19], "r²SCAN+rVV10": [-1.16, -0.88, -0.6], "optB88-vdW": [-0.75, -0.46, -0.18], "RPBE": [0.25, 0.53, 0.81]}, "log10_rate_constant_per_s": {"rev-vdW-DF2": [-4.1, -0.2, 2.5], "r²SCAN+rVV10": [-8.4, -3.8, -0.5], "optB88-vdW": [-4.0, -0.1, 2.5], "RPBE": [6.6, 8.6, 10.0], "range": [15.0, 12.4, 10.5], "range_without_RPBE": [4.4, 3.7, 3.0]}}, "in_rev-vdW-DF2": {"bonded": "C to 1 Si (×2)", "bonds_to_the_slab_Å": {"C5–Si(s)": [1.95], "C10–Si(s)": [1.94]}, "own_bonds_Å": {"C1–C3": 1.35, "C3–C5": 1.51, "C5–C7": 1.55, "C1–C10": 1.5, "C7–C10": 1.56}, "bader_charge_e": -1.06, "bader_charges_e": {"C1": -0.05, "C3": -0.06, "C5": -0.58, "C7": 0.03, "C10": -0.6}, "work_function_eV": {"clean": 5.07, "with_it": 4.61}, "largest_move_of_a_slab_atom_Å": 0.11, "wavenumbers_cm-1": "73 133 190 206 290 357 491 617 694 753 761 858 878 907 919 966 994 1042 1074 1093 1149 1175 1219 1256 1321 1417 1530 2927 2970 2978 2984 3092 3110", "structure_Å": "C1 0.00 0.00 1.94; H2 1.06 -0.24 1.97; C3 -1.00 -0.92 1.98; H4 -0.84 -2.00 2.02; C5 -2.35 -0.28 1.84; H6 -3.13 -0.71 2.49; C7 -2.04 1.21 2.16; H8 -2.15 1.37 3.24; H9 -2.70 1.92 1.65; C10 -0.53 1.40 1.81; H11 -0.03 2.14 2.45; Si(s) -2.75 -0.59 -0.04; Si(s) -0.35 1.92 -0.05"}, "run_times": ["a search for a fragment's poses with the learned potential PET-MAD (107 atoms): 879 s on 16 vCPUs (Intel Xeon).", "relaxations with a learned potential, and not DFT (107 atoms): 22 s on one shared H100.", "rev-vdW-DF2 relaxation of a slab, 3 runs (96 to 107 atoms): 43 to 183 s each on 16 vCPUs (AMD EPYC).", "rev-vdW-DF2 single point on a slab, with a search for lower electronic states, 3 runs (96 to 107 atoms): 25 to 356 s each on 16 vCPUs (AMD EPYC).", "r²SCAN+rVV10 single point on a slab, with a search for lower electronic states, 2 runs (96 to 107 atoms): 137 to 159 s each on 16 vCPUs (AMD EPYC).", "optB88-vdW single point on a slab, with a search for lower electronic states, 2 runs (96 to 107 atoms): 42 to 46 s each on 16 vCPUs (AMD EPYC).", "RPBE single point on a slab, with a search for lower electronic states, 2 runs (96 to 107 atoms): 25 to 99 s each on 16 vCPUs (AMD EPYC, Intel Xeon).", "rev-vdW-DF2 force constants of an adsorbate by finite differences in the DFT code, 2 runs (107 atoms): 782 to 1,225 s each on 16 vCPUs (AMD EPYC)."]}